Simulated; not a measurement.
{"formula": "CICl2F3", "space_group": "Cmce", "property": "orbital make-up of the electronic states", "method": {"name": "r²SCAN+rVV10, with Löwdin's projections of the states", "program": "our DFT code", "known_error": "In our tests on 61 crystals, our DFT code and VASP agreed within 0.05 eV on a centre and 1 point on a share nine times in ten, but another choice of orbitals often changes a share by 10 to 60% of itself, and typically moves a centre by 0.1 eV, or by 0.3 for an early metal's d and 0.7 for a metal's p."}, "notes": ["Our DFT code projects the states on free atoms' orbitals, made orthogonal by Löwdin's method, and our own script averages over energy, so counts and shares are approximate.", "A shell's centre is the mean energy of the middle 80% of its filled states, over all its element's atoms, and its marks are the means around their 10% and 90% points. Its count includes its share of the bonds, so a formally empty shell has one too.", "Energies are from the valence-band top, and states are counted down to −12 eV. A shell may have gaps between its marks, so its centre is a mean and needn't be a level. Weight in a distant band can pull a mark far out, and the centre too.", "The shares of the highest filled and the lowest empty state are means over any states that are degenerate with them. Those within 0.3 eV can differ, since a flatter band nearby can outweigh that state.", "The rest of the states lies in shells that aren't named, such as most elements' outer s, or in no orbital, as between the atoms.", "These states are calculated without spin–orbit coupling, which would split I 5p.", "The remaining notes are on the crystal's structure and ground state.", "In a crystal of molecules, the gap in r²SCAN+rVV10 was typically 35 to 45% narrower than by G₀W₀ in our tests."], "caution": "Some of these results are doubtful; see the notes after them.", "structure": {"cell": {"a": 6.784, "b": 8.006, "c": 20.997}, "sites": [["C", "8f", 0, 0.2033, 0.0654], ["I", "8f", 0, 0.1406, 0.1698], ["Cl", "8f", 0, 0.0536, 0.6932], ["Cl", "8f", 0, 0.1502, 0.8704], ["F", "8f", 0, 0.1345, 0.5569], ["F", "16g", 0.1591, 0.1363, 0.0402]], "relaxed_in": "r²SCAN+rVV10", "starting_structure": "a measured one from the Crystallography Open Database"}, "values": {"filled_shells": {"C 2p": {"electrons_per_atom": 1.3, "centre_eV": -9.11, "lower_mark_eV": -10.1, "upper_mark_eV": -3.7}, "I 5p": {"electrons_per_atom": 3.9, "centre_eV": -3.29, "lower_mark_eV": -5.9, "upper_mark_eV": -0.6}, "Cl 3p": {"electrons_per_atom": 5.4, "centre_eV": -1.91, "lower_mark_eV": -4.4, "upper_mark_eV": -0.9}, "F 2p": {"electrons_per_atom": 4.9, "centre_eV": -6.61, "lower_mark_eV": -10.0, "upper_mark_eV": -4.5}}, "shares_within_0.3_eV_of_the_valence_band_top_percent": {"Cl 3p": 51, "I 5p": 48, "F 2p": 1, "the rest": 1}, "shares_within_0.3_eV_of_the_conduction_band_bottom_percent": {"I 5p": 43, "Cl 3p": 27, "C 2p": 9, "F 2p": 5, "the rest": 16}, "shares_of_the_highest_filled_state_percent": {"Cl 3p": 50, "I 5p": 49, "the rest": 1}, "shares_of_the_lowest_empty_state_percent": {"I 5p": 37, "C 2p": 18, "Cl 3p": 12, "F 2p": 9, "the rest": 24}}, "ground_state": {"method": "r²SCAN+rVV10", "program": "our DFT code", "energy_above_hull_meV_per_atom": 149, "magnetic_order": "none"}, "notes_on_the_results": {"notes": ["What a shell has below the lowest energy that is counted, as in the 2s bands of N, O and F, is left out, so its count can be short. That limit may run through a band here, so the marks and centres of C 2p and F 2p may depend on it."]}, "run_times": {"this_property": ["Our DFT code, r²SCAN+rVV10 single point with density of states (28 atoms, 75 k-points, 363-point k-mesh for the density of states): 51 s on 16 vCPUs (Intel Xeon)."]}}